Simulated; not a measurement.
{"material": "amorphous SiO₂/largely crystalline HfO₂ with an oxide layer of 50% Be and 50% Ga", "family": "dipole layers between amorphous silica and largely crystalline hafnia", "design": {"dopant": "Be", "codopant": "Ga", "share": 50}, "added_cations_1e14_per_cm2": {"Be": 3.63, "Ga": 3.63}, "method": "Learned potentials made this structure. NEP89 quenched the two films, and PET-MAD relaxed them, and then, with every mass set to 25 u, melted the middle of the stack at 5000 K, held it at 3200 K for 4.5 ps, cooled it to 1400 K in 9 ps and then to 100 K, and relaxed it. r²SCAN at 500 eV (PAW, Γ point, dipole correction) then relaxed it for up to 12 steps, towards 0.12 eV/Å. Atoms tagged 0 stayed where the potentials put them, and those tagged 2 moved as one body. The undoped stacks' and crystalline oxides' values were calculated beforehand in the DFT code, with the same PAW files. A threshold shift is the vacuum step of a blank, which is the same stack with a layer of HfO₂, less this stack's.", "check_against_measurements": "This method missed its check: for six elements, differences between mean shifts were 0.32 V off, where 0.25 was allowed and predicting no change gives 0.44. That supports a large change's direction, and not its size. The other quantities are unchecked. No measured shift was compared for Be. No measured shift was compared for Ga.", "limits": "There is no silicon channel, gate metal or fixed charge, and the layer was put at the interface by hand. The potentials have no explicit long-range electrostatics. PET-MAD's energies favour large dipoles more than r²SCAN's do, so it probably exaggerates differences between layers. The slab's free faces can set its gap. The melt's height is fixed by an assumed volume for each oxide, which the added thickness mostly repeats.", "note": "This is one small glass. Its step scatters from glass to glass by 0.6 to 1.2 V, depending on the layer, so only the mean of many is a prediction. A state's shares are as the DFT code divides it among the atoms, and another division would give other shares.", "zero_of_the_shifts": "The blank only adds HfO₂ to HfO₂, which should shift nothing, yet its vacuum step lies 0.26 ± 0.05 V from that of the stack with no layer, for an unknown cause. So the zero of these shifts is unsure by about that much, and those from the blank were mostly more negative than the measured ones.", "threshold_shift_of_all_cells_V": {"mean": 0.03, "standard_error": 0.076, "cells": 126, "mean_from_the_stack_with_no_layer": 0.293}, "r2SCAN": {"vacuum_step_hafnia_less_silica_eV": -0.659, "slab_gap_eV": 3.811, "highest_filled_state_shares": {"O": 0.95, "Si": 0.0, "Hf": 0.05, "Ga": 0.0, "Be": 0.0}, "lowest_empty_state_shares": {"O": 0.58, "Si": 0.09, "Hf": 0.08, "Ga": 0.23, "Be": 0.02}, "threshold_shift_V": -1.043, "largest_force_left_eV_per_angstrom": 0.62, "dopants": {"Be": {"effective_coordination_number": 2.94, "oxygen_bond_angstrom": 1.55, "share_of_its_oxygens_on_Si": 0.27, "share_of_its_oxygens_on_Hf": 0.82}, "Ga": {"effective_coordination_number": 4.06, "oxygen_bond_angstrom": 1.863, "share_of_its_oxygens_on_Si": 0.47, "share_of_its_oxygens_on_Hf": 0.73}}, "Si_O_Si_bridges": 40, "oxygens_on_one_Si": 16, "O_O_bonds": 0}, "structure_from_the_learned_potentials": {"cell_angstrom": [10.5, 10.5, 28.0], "elements": "O O O O O Si Si Si Si O Si Si O O O O O O O O Si Si O O Si Si O O O O Si O O Si Si O O Si O O Si Si Si Si O Si O O O O O O Si Si O O O Si O O O O O Si O O O O O Si O O Hf O Hf Hf Hf Hf O O O O O O O O O O O Hf O O O O O O O O O O O O O O Hf Hf Hf O O O O O Hf Hf Hf O O O O O Hf Hf Hf Hf Hf Hf O Hf O Hf Hf O O O O O Hf Hf O O Hf O O O O Ga O O O O Ga Be Be O Ga O O O Be Ga O Be", "tags": "011010011110010011100101011000111100001111111011100001110000000000111001221111211121211221222121121212211212212121211212122122221122111121222112111111111111111111", "positions_angstrom": [[1.5, 6.109, 8.615], [0.461, 2.334, 14.186], [1.086, 10.201, 11.369], [9.453, 1.032, 5.288], [0.118, 10.143, 15.509], [4.208, 8.184, 6.294], [9.647, 2.476, 6.083], [9.194, 5.044, 11.372], [0.933, 8.611, 11.508], [3.966, 9.228, 10.688], [7.113, 4.409, 9.556], [3.072, 6.487, 8.482], [7.533, 4.379, 7.985], [10.272, 4.433, 12.436], [8.498, 3.562, 5.67], [2.8, 2.696, 7.608], [1.923, 1.456, 9.724], [2.19, 3.517, 12.569], [1.041, 5.29, 17.953], [9.347, 2.106, 7.646], [7.524, 4.675, 6.398], [0.639, 3.077, 12.746], [7.769, 8.031, 7.727], [4.726, 2.992, 12.145], [6.704, 9.218, 7.757], [0.145, 6.89, 9.049], [0.05, 8.434, 12.901], [3.265, 4.152, 5.523], [8.193, 6.123, 6.014], [9.105, 8.671, 5.487], [3.629, 3.336, 13.243], [7.275, 2.189, 11.92], [9.663, 0.617, 9.708], [5.889, 2.314, 11.218], [9.963, 10.041, 5.8], [0.976, 9.902, 5.28], [5.645, 8.907, 6.572], [2.952, 1.328, 8.472], [5.457, 0.765, 11.014], [4.912, 7.104, 12.224], [6.724, 8.254, 15.14], [3.747, 7.704, 11.185], [0.567, 0.96, 10.496], [0.384, 6.769, 17.765], [9.837, 6.026, 10.19], [2.338, 2.895, 6.051], [8.71, 0.357, 13.538], [3.671, 6.669, 9.969], [6.619, 5.886, 10.014], [3.351, 7.867, 7.647], [0.69, 3.065, 5.919], [9.98, 10.101, 7.422], [4.397, 5.188, 6.162], [4.972, 10.235, 9.911], [5.974, 9.197, 9.197], [4.288, 10.391, 18.757], [5.934, 4.643, 5.958], [2.359, 10.478, 5.896], [3.961, 5.355, 7.73], [3.424, 9.337, 5.474], [2.252, 0.192, 7.528], [2.692, 1.472, 5.301], [4.458, 0.77, 8.736], [8.807, 7.499, 6.62], [10.143, 7.243, 7.484], [4.354, 6.725, 5.547], [0.483, 8.19, 9.99], [8.441, 3.99, 10.413], [6.006, 3.239, 9.876], [9.003, 0.622, 8.204], [7.481, 0.161, 7.774], [2.291, 7.788, 11.916], [4.016, 5.097, 22.291], [5.166, 3.346, 22.716], [8.167, 5.138, 18.62], [7.901, 4.517, 15.053], [1.361, 8.568, 15.033], [4.258, 3.388, 16.145], [10.416, 3.356, 22.72], [1.622, 10.47, 19.015], [3.907, 6.723, 18.78], [10.144, 1.443, 17.326], [2.724, 3.354, 22.666], [7.726, 1.275, 16.562], [5.486, 5.097, 20.902], [6.975, 3.286, 18.965], [9.396, 6.64, 18.306], [5.485, 8.599, 20.899], [10.412, 10.355, 22.714], [5.85, 10.14, 17.38], [7.97, 10.353, 22.665], [8.012, 8.603, 20.708], [5.487, 1.6, 20.897], [2.336, 1.353, 16.74], [2.721, 10.351, 22.662], [6.988, 0.146, 18.919], [5.577, 9.379, 14.815], [2.765, 1.606, 20.707], [8.108, 5.736, 12.43], [2.763, 8.604, 20.702], [9.485, 3.525, 18.68], [5.163, 10.35, 22.712], [5.16, 6.848, 22.714], [5.151, 1.383, 16.53], [5.659, 6.763, 17.417], [1.351, 10.356, 21.189], [3.154, 1.535, 18.692], [8.014, 5.102, 20.71], [10.412, 6.852, 22.716], [6.262, 3.427, 15.511], [7.969, 6.856, 22.665], [1.331, 7.472, 18.9], [6.604, 3.35, 21.19], [8.24, 1.827, 18.614], [1.354, 3.356, 21.191], [7.659, 8.547, 11.588], [8.129, 8.192, 14.428], [8.015, 1.605, 20.709], [4.602, 8.515, 17.229], [7.973, 3.353, 22.666], [3.036, 4.92, 18.437], [4.013, 8.599, 22.288], [9.264, 8.602, 22.293], [9.472, 1.37, 15.182], [6.6, 6.849, 21.19], [9.267, 5.102, 22.294], [2.719, 6.854, 22.658], [4.019, 1.599, 22.29], [0.486, 7.184, 16.189], [0.552, 3.388, 17.284], [6.602, 10.351, 21.19], [0.235, 8.604, 20.903], [1.714, 3.127, 19.029], [4.196, 3.204, 18.273], [4.451, 5.278, 16.844], [7.336, 5.423, 16.786], [9.267, 1.605, 22.294], [3.062, 8.614, 18.6], [0.237, 1.608, 20.903], [2.764, 5.099, 20.705], [1.349, 6.853, 21.186], [6.983, 8.428, 16.756], [2.35, 3.938, 16.499], [0.235, 5.104, 20.901], [2.019, 9.046, 16.904], [6.946, 6.916, 11.472], [3.547, 2.258, 14.483], [2.838, 10.128, 14.647], [0.172, 2.098, 11.557], [5.996, 6.746, 14.974], [4.436, 6.459, 13.986], [4.035, 9.157, 14.694], [6.488, 2.002, 16.045], [9.511, 3.925, 16.012], [0.973, 0.075, 17.224], [8.273, 2.709, 14.175], [6.668, 6.536, 19.076], [3.28, 7.732, 14.587], [2.856, 1.035, 15.219], [8.721, 9.062, 12.957], [4.082, 4.663, 14.114], [8.024, 1.685, 13.035]]}, "structure_after_r2SCAN": {"cell_angstrom": [10.5, 10.5, 28.0], "elements": "O O O O O Si Si Si Si O Si Si O O O O O O O O Si Si O O Si Si O O O O Si O O Si Si O O Si O O Si Si Si Si O Si O O O O O O Si Si O O O Si O O O O O Si O O O O O Si O O Hf O Hf Hf Hf Hf O O O O O O O O O O O Hf O O O O O O O O O O O O O O Hf Hf Hf O O O O O Hf Hf Hf O O O O O Hf Hf Hf Hf Hf Hf O Hf O Hf Hf O O O O O Hf Hf O O Hf O O O O Ga O O O O Ga Be Be O Ga O O O Be Ga O Be", "tags": "011010011110010011100101011000111100001111111011100001110000000000111001221111211121211221222121121212211212212121211212122122221122111121222112111111111111111111", "positions_angstrom": [[1.5, 6.109, 8.615], [0.674, 2.471, 14.146], [1.126, 10.282, 11.29], [9.453, 1.032, 5.288], [0.19, 10.248, 15.123], [4.208, 8.184, 6.294], [9.647, 2.476, 6.083], [9.171, 5.145, 11.322], [0.976, 8.689, 11.364], [3.895, 9.322, 10.608], [7.122, 4.376, 9.539], [3.072, 6.487, 8.482], [7.533, 4.379, 7.985], [10.24, 4.587, 12.401], [8.498, 3.562, 5.67], [2.8, 2.696, 7.608], [1.901, 1.542, 9.688], [2.102, 3.843, 12.399], [1.183, 5.473, 17.454], [9.347, 2.106, 7.646], [7.524, 4.675, 6.398], [0.635, 3.248, 12.699], [7.769, 8.031, 7.727], [4.361, 3.012, 11.569], [6.704, 9.218, 7.757], [0.16, 6.923, 9.015], [0.037, 8.504, 12.686], [3.265, 4.152, 5.523], [8.193, 6.123, 6.014], [9.105, 8.671, 5.487], [3.596, 3.54, 12.874], [6.918, 2.551, 12.125], [9.651, 0.666, 9.718], [5.766, 2.348, 11.073], [9.963, 10.041, 5.8], [0.976, 9.902, 5.28], [5.645, 8.907, 6.572], [2.952, 1.328, 8.472], [5.654, 0.712, 10.951], [5.014, 7.288, 12.062], [6.776, 8.58, 14.74], [3.762, 7.793, 11.104], [0.565, 1.06, 10.481], [0.561, 6.962, 17.328], [9.791, 6.119, 10.148], [2.338, 2.895, 6.051], [8.747, 0.53, 13.073], [3.677, 6.693, 9.954], [6.56, 5.807, 10.03], [3.351, 7.867, 7.647], [0.69, 3.065, 5.919], [9.98, 10.101, 7.422], [4.397, 5.188, 6.162], [4.998, 10.24, 9.875], [5.939, 9.149, 9.17], [4.428, 10.678, 18.297], [5.934, 4.643, 5.958], [2.359, 10.478, 5.896], [3.961, 5.355, 7.73], [3.424, 9.337, 5.474], [2.252, 0.192, 7.528], [2.692, 1.472, 5.301], [4.458, 0.77, 8.736], [8.807, 7.499, 6.62], [10.143, 7.243, 7.484], [4.354, 6.725, 5.547], [0.547, 8.259, 9.86], [8.45, 4.012, 10.432], [6.1, 3.116, 9.68], [9.003, 0.622, 8.204], [7.481, 0.161, 7.774], [2.305, 7.854, 11.84], [4.227, 5.367, 21.798], [5.377, 3.616, 22.223], [8.364, 5.396, 18.109], [8.147, 4.801, 14.575], [1.478, 8.74, 14.606], [4.467, 3.653, 15.686], [10.627, 3.626, 22.227], [1.784, 10.718, 18.561], [4.125, 6.976, 18.304], [10.224, 1.63, 16.883], [2.935, 3.624, 22.174], [7.798, 1.437, 16.094], [5.698, 5.367, 20.409], [7.152, 3.55, 18.479], [9.585, 6.925, 17.893], [5.697, 8.869, 20.407], [10.624, 10.625, 22.222], [5.998, 10.451, 16.957], [8.182, 10.623, 22.173], [8.224, 8.873, 20.215], [5.698, 1.87, 20.404], [2.353, 1.614, 16.298], [2.933, 10.621, 22.17], [7.157, 0.409, 18.481], [5.65, 9.703, 14.382], [2.977, 1.876, 20.215], [8.078, 5.815, 12.409], [2.975, 8.874, 20.21], [9.649, 3.764, 18.108], [5.374, 10.62, 22.22], [5.372, 7.118, 22.222], [5.277, 1.689, 16.112], [5.833, 7.032, 16.972], [1.563, 10.626, 20.697], [3.29, 1.828, 18.197], [8.226, 5.372, 20.218], [10.623, 7.122, 22.223], [6.475, 3.663, 15.035], [8.181, 7.126, 22.173], [1.578, 7.617, 18.438], [6.816, 3.62, 20.697], [8.42, 2.093, 18.169], [1.566, 3.626, 20.699], [7.807, 8.526, 11.17], [8.144, 8.423, 13.99], [8.227, 1.875, 20.216], [4.775, 8.796, 16.776], [8.184, 3.623, 22.174], [3.17, 5.209, 17.939], [4.225, 8.869, 21.796], [9.476, 8.872, 21.801], [9.507, 1.36, 14.837], [6.812, 7.119, 20.698], [9.479, 5.372, 21.802], [2.931, 7.124, 22.166], [4.23, 1.869, 21.798], [0.658, 7.376, 15.76], [0.74, 3.591, 16.677], [6.814, 10.621, 20.697], [0.447, 8.874, 20.411], [1.872, 3.378, 18.521], [4.347, 3.509, 17.802], [4.594, 5.584, 16.306], [7.507, 5.69, 16.293], [9.479, 1.875, 21.802], [3.252, 8.868, 18.128], [0.449, 1.878, 20.411], [2.976, 5.369, 20.213], [1.561, 7.123, 20.694], [7.14, 8.78, 16.322], [2.549, 4.203, 15.982], [0.447, 5.374, 20.409], [2.156, 9.284, 16.471], [6.911, 6.993, 11.36], [3.642, 2.472, 14.095], [2.875, 10.389, 14.207], [0.176, 2.206, 11.543], [6.071, 7.077, 14.67], [4.503, 6.632, 13.843], [4.103, 9.459, 14.314], [6.613, 2.248, 15.567], [9.789, 4.448, 15.53], [1.08, 0.273, 16.815], [8.626, 2.897, 13.843], [6.885, 6.799, 18.594], [3.408, 7.985, 14.304], [2.802, 1.318, 14.757], [8.753, 9.239, 12.53], [4.269, 4.835, 13.629], [8.092, 1.939, 12.752]]}, "run_times": ["melt and quench of 2 cells with the learned potential PET-MAD, 64 runs (162 atoms): 2,162 to 5,181 s each on 4 vCPUs (AMD EPYC, Intel Xeon).", "r²SCAN relaxation, 127 runs (162 atoms): 99 to 544 s each on 16 vCPUs (AMD EPYC, Intel Xeon).", "HSE06 single point, 4 runs (162 atoms): 390 to 727 s each on 16 vCPUs (AMD EPYC, Intel Xeon)."]}